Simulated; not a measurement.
{"formula": "La3Ni2O6", "space_group": "I4/mmm", "property": "orbital make-up of the electronic states", "method": {"name": "r²SCAN+U (U = 2.4 eV on Ni), with Löwdin's projections of the states", "program": "our DFT code", "known_error": "In our tests on eleven compounds of Cr to Ni, VASP's U, which acts on other orbitals than our DFT code's, gave the d states 1 to 9 points more of the valence edge, in one made the lowest empty state another band's, and moved the d states' centre up by up to 0.4 eV and the anion's p down by up to 0.6 in the five where those were compared, while another choice of orbitals often changes a share by 10 to 60% of itself."}, "notes": ["Our DFT code projects the states on free atoms' orbitals, made orthogonal by Löwdin's method, and our own script averages over energy, so counts and shares are approximate.", "A shell's centre is the mean energy of the middle 80% of its filled states, over all its element's atoms, and its marks are the means around their 10% and 90% points. Its count includes its share of the bonds, so a formally empty shell has one too.", "What a shell has below the lowest energy that is counted, as in the 2s bands of N, O and F, is left out, so its count can be short.", "Energies are from the valence-band top, and states are counted down to −12 eV. A shell may have gaps between its marks, so its centre is a mean and needn't be a level. Weight in a distant band can pull a mark far out, and the centre too.", "The U lowers the filled states of the shell that it acts on and raises the empty ones, so these figures depend on its size.", "The shares of the highest filled and the lowest empty state are means over any states that are degenerate with them. Those within 0.3 eV can differ, since a flatter band nearby can outweigh that state.", "The rest of the states lies in shells that aren't named, such as most elements' outer s, or in no orbital, as between the atoms. Most metals' empty p shells aren't projected on, so their neighbours' counts and shares take in part of that weight.", "The d shell of La is wide enough to take in part of the neighbours' states, so its weight in the filled states can be too high.", "The f shell of La is empty in the free atom, so its count is mixed in from other states, and its weight in the filled states depends much on the projection.", "The remaining notes are on the crystal's structure and ground state.", "In our tests on oxides, the gap in r²SCAN with a U missed measured ones by 0.5 eV on average, and was about as often too wide as too narrow.", "r²SCAN+U can choose the wrong magnetic order, or give one to a crystal that really has none."], "caution": "The crystal's structure or ground state is in some doubt; see the notes after the results.", "values": {"filled_shells": {"La 5d": {"electrons_per_atom": 1.2, "centre_eV": -2.92, "lower_mark_eV": -4.5, "upper_mark_eV": -1.4}, "La 4f": {"electrons_per_atom": 0.2, "centre_eV": -1.9, "lower_mark_eV": -3.6, "upper_mark_eV": -0.9}, "Ni 3d": {"electrons_per_atom": 8.4, "centre_eV": -2.66, "lower_mark_eV": -4.7, "upper_mark_eV": -0.7}, "O 2p": {"electrons_per_atom": 4.9, "centre_eV": -2.46, "lower_mark_eV": -4.5, "upper_mark_eV": -1.0}}, "shares_within_0.3_eV_of_the_valence_band_top_percent": {"O 2p": 47, "Ni 3d": 46, "La 5d": 1, "La 4f": 1, "the rest": 6}, "shares_within_0.3_eV_of_the_conduction_band_bottom_percent": {"Ni 3d": 78, "La 5d": 8, "O 2p": 6, "La 4f": 2, "the rest": 7}, "shares_of_the_highest_filled_state_percent": {"O 2p": 64, "Ni 3d": 33, "the rest": 2}, "shares_of_the_lowest_empty_state_percent": {"Ni 3d": 79, "La 5d": 8, "O 2p": 6, "La 4f": 2, "the rest": 6}}, "structure": {"cell": {"a": 4.036, "c": 18.999}, "sites": [["La", "2a", 0, 0, 0], ["La", "4e", 0, 0, 0.1834], ["Ni", "4e", 0, 0, 0.4274], ["O", "4d", 0, 0.5, 0.25], ["O", "8g", 0, 0.5, 0.0829]], "relaxed_in": "r²SCAN+U (U = 2.4 eV on Ni)", "starting_structure": "a measured one from the Crystallography Open Database"}, "ground_state": {"method": "r²SCAN+U", "program": "our DFT code", "energy_above_hull_meV_per_atom": 91, "magnetic_order": "antiferromagnetic"}, "notes_on_the_results": {"notes": ["The remaining notes are on the crystal's structure and ground state.", "The lowest calculated mixture of competing phases rests on the fitted energy of Ni, with which that metal's compounds are usually off by 0.1 eV for each of its atoms, and seldom by over 0.3. Alloys and other metal-rich compounds of Ni are left out in r²SCAN+U, and one of them might lower the mixture.", "The electrons with a U may settle in several states, and this is the lowest that a search found in this cell."]}, "run_times": {"this_property": ["Our DFT code, r²SCAN+U single point with density of states (22 atoms, 5×5×5 k-mesh, 10×10×10 k-mesh for the density of states, spin-polarised): 5.0 min on 16 vCPUs (Intel Xeon)."]}}